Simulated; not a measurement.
{"formula": "Sr5Al5Sb", "space_group": "P-6m2", "property": "Mössbauer parameters", "of": {"nucleus": "121Sb"}, "method": {"name": "r²SCAN", "program": "dft", "known_error": "In our tests its isomer shifts missed 16 measured ones by 0.5 mm/s on average, and its quadrupole couplings missed 83 measured ones of various elements, three of them Sb's, by 10% in the median."}, "notes": ["The parameters are for atoms at rest. Velocities are for the γ ray of 37.13 keV. The coupling is eQVzz, for the ground level's tabulated quadrupole moment Q of −543 mb (Stone, IAEA, INDC(NDS)-0833, 2021).", "The isomer shift is against InSb, from the density at the nucleus by a straight line that is fitted to the measured shifts of 16 sites. In our tests that line put InSb itself at +0.47 mm/s, and not at zero. How well it ranks similar crystals hasn't been tested.", "Spin–orbit coupling is left out, which can move the gradients at and beside Sb. In our tests it moved some heavy elements' by next to nothing, and Bi's in Bi₂Se₃ by over half."], "caution": "The crystal's structure or ground state is in some doubt; see the notes after the results.", "structure": {"cell": {"a": 5.818, "c": 10.802}, "sites": [["Sr", "1a", 0, 0, 0], ["Sr", "2h", "1/3", "2/3", 0.3259], ["Sr", "2i", "2/3", "1/3", 0.2089], ["Al", "2g", 0, 0, 0.3077], ["Al", "3k", 0.8267, 0.1733, 0.5], ["Sb", "1c", "1/3", "2/3", 0]], "relaxed_in": "r²SCAN", "starting_structure": "a calculated one, made by putting other elements into a structure from the Materials Project or the Crystallography Open Database and relaxing it with the learned potential PET-OMat"}, "values": {"sites": {"Sb": {"isomer_shift_mm_per_s": 0.83, "quadrupole_coupling_mm_per_s": 1.23, "Vzz_1e21_V_per_m2": -2.81, "asymmetry": 0, "Vzz_axis": "along c (towards a neighbouring Sr)"}}}, "ground_state": {"method": "r²SCAN", "program": "dft", "energy_above_hull_meV_per_atom": 18, "magnetic_order": "none"}, "notes_on_the_results": {"notes": ["By Löwdin's projections, Sb's valence shell holds 1.51 s and 3.88 p electrons, of which the p orbital along the axis of Vzz holds 1.29 electrons, and the two across it 1.30 each on average. These counts move charge from anions to cations, so they compare only between sites with like neighbours, and to about 0.03 electron. In our tests an imbalance of under 0.2 electron followed the gradient poorly. In a few test crystals an s electron was worth about −19 mm/s of shift, and a p electron +1.", "The remaining notes are on the crystal's structure and ground state.", "The ground state's bands, in r²SCAN, touch or overlap only slightly, and that functional can close a real gap."]}, "run_times": {"this_property": ["r²SCAN single point with electric field gradients (11 atoms, 726 k-points): 11 s on 16 vCPUs (AMD EPYC).", "r²SCAN single point with electric field gradients (11 atoms, 405 k-points): 18 s on 4 vCPUs (AMD EPYC).", "r²SCAN single point (11 atoms, 405 k-points): 28 s on 4 vCPUs (AMD EPYC).", "Together these used 6.0 vCPU-minutes."]}}